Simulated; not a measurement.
{"formula": "Mn2GaC", "space_group": "P6_3/mmc", "property": "magnetic ground state among collinear orders", "method": {"name": "r²SCAN", "program": "dft", "known_error": "On metals of V to Ni other than oxides and halides in our tests, it told rightly whether a magnet has a net moment or is an antiferromagnet in 82 of 96, made strong magnets' net moments 14% too large on average, and gave moments to 13 of 22 that have no magnetic order. Its competing phases and elements may have used any of our builds. Put on one zero, their energies agreed within 0.13 meV per atom in nine of ten, but about one magnetic run in fifty ended in another state."}, "notes": ["The moments are spins alone, and a site's is that within a sphere whose radius is about 0.4 of its atom's shortest bond.", "Plain r²SCAN's moments in the antiferromagnetic metals that we tested were about right where the measured ones are large, but 1 to 2 μB too high where those are about 2 μB or less. Plain r²SCAN also gives moments, small or large, to many metals that have no magnetic order."], "caution": "Some of these results are doubtful; see the notes after them.", "values": {"magnetic_order": "antiferromagnetic", "kind_of_order_is_decided_in_this_method": true, "net_moment_μB_per_formula_unit": 0.0, "site_moments_μB": {"Mn": [2.38, -2.38], "C": [0.28, -0.28]}, "list_of_orders": [{"order": "the ground state's order (spins opposed in none of the Mn–Mn pairs at 2.72 Å and all at 4.12 Å)", "energy_meV_per_magnetic_atom": -20}, {"order": "parallel spins", "energy_meV_per_magnetic_atom": 0}, {"order": "spins opposed in half of the Mn–Mn pairs at 2.72 Å and half at 4.12 Å", "energy_meV_per_magnetic_atom": 50}, {"order": "spins opposed in 1/3 of the Mn–Mn pairs at 2.72 Å and none at 4.12 Å", "energy_meV_per_magnetic_atom": 86}, {"order": "spins opposed in all of the Mn–Mn pairs at 2.72 Å and all at 4.12 Å", "energy_meV_per_magnetic_atom": 113}]}, "structure": {"cell": {"a": 2.881, "c": 12.56}, "sites": [["Mn", "4f", "1/3", "2/3", 0.5855], ["Ga", "2c", "1/3", "2/3", 0.25], ["C", "2a", 0, 0, 0]], "relaxed_in": "r²SCAN", "starting_structure": "a calculated one, made by putting other elements into a structure from the Materials Project or the Crystallography Open Database and relaxing it with the learned potential PET-OMat"}, "ground_state": {"method": "r²SCAN", "program": "dft", "energy_above_hull_meV_per_atom": 0}, "notes_on_the_results": {"notes": ["By their coarse meshes of k-points, the list's energies can be several meV off.", "Spins are parallel out to 3.96 Å, and opposed in all of the Mn–Mn pairs at 4.13 Å and in none at 4.90 Å. The spins form (001) layers 2.1 to 4.1 Å apart, two up and two down.", "This is the lowest state found from 15 collinear starts. The list's distances and energies, per Mn, are from rougher runs with fewer k-points, on the structure relaxed from parallel spins. With the two compared states relaxed and with the full k-points, this state lies 21 meV per Mn below parallel spins. The list leaves out further states, from +97 up."]}}